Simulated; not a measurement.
{"formula": "Zr2IrPt3Si4", "space_group": "P-4m2", "property": "Mössbauer parameters", "of": {"nucleus": "193Ir"}, "method": {"name": "r²SCAN", "program": "dft", "known_error": "These runs use's own PAW data, which differ from the ground state's."}, "notes": ["Spin–orbit coupling is left out, which can move the gradients at and beside Ir and Pt. In our tests it moved some heavy elements' by next to nothing, and Bi's in Bi₂Se₃ by over half."], "values": {"sites": {"Ir": {"isomer_shift_mm_per_s": -0.18, "quadrupole_splitting_mm_per_s": -2.32, "Vzz_1e21_V_per_m2": -15.1, "asymmetry": 0, "Vzz_axis": "along c"}}}, "structure": {"cell": {"a": 3.878, "c": 10.614}, "sites": [["Zr", "2g", 0, 0.5, 0.2237], ["Ir", "1a", 0, 0, 0], ["Pt", "1b", 0.5, 0.5, 0], ["Pt", "2g", 0, 0.5, 0.6383], ["Si", "1c", 0.5, 0.5, 0.5], ["Si", "1d", 0, 0, 0.5], ["Si", "2g", 0, 0.5, 0.8595]], "relaxed_in": "r²SCAN", "starting_structure": "a calculated one from the Alexandria database"}, "ground_state": {"method": "r²SCAN", "program": "dft", "energy_above_hull_meV_per_atom": 40, "magnetic_order": "none"}, "notes_on_the_results": {"notes": ["The parameters are for atoms at rest. Velocities are for the γ ray of 73 keV. The splitting has the sign of eQVzz, for the ground level's tabulated quadrupole moment Q of +751 mb (Stone, IAEA, INDC(NDS)-0833, 2021).", "By Löwdin's projections in the DFT code, Ir's d orbitals hold 8.06 electrons, and dxy + dx²−y² − (dxz + dyz)/2 − dz² is −0.04, with z along the axis of Vzz. These counts move charge from anions to cations, so they compare only between sites with like neighbours, and to about 0.03 electron. A positive imbalance makes Vzz more positive, but uneven p orbitals, which aren't counted, often outweigh it.", "The isomer shift is against Ir metal, from the density at the nucleus by a straight line that is fitted to the measured shifts of 7 sites. So few sites make the known error itself unsure, and five of them are complex ions, which we calculated in salts of our own choice."]}, "run_times": {"this_property": ["r²SCAN single point with electric field gradients (10 atoms, 2,420 k-points): 2.7 min on 4 vCPUs (Intel Xeon).", "r²SCAN single point with electric field gradients on a coarser k-mesh as a check (10 atoms, 1,152 k-points): 71 s on 4 vCPUs (Intel Xeon).", "r²SCAN single point (10 atoms, 588 k-points): 33 s on 4 vCPUs (AMD EPYC).", "Together these used 18 vCPU-minutes."]}}